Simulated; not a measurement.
{"formula": "Fe2Ni", "space_group": "Cmcm", "property": "orbital make-up of the electronic states", "method": {"name": "r²SCAN, with Löwdin's projections of the states", "program": "our DFT code", "known_error": "In our tests on 61 crystals, our DFT code and VASP agreed within 0.05 eV on a centre and 1 point on a share nine times in ten, but another choice of orbitals often changes a share by 10 to 60% of itself, and typically moves a centre by 0.1 eV, or by 0.3 for an early metal's d and 0.7 for a metal's p."}, "notes": ["Our DFT code projects the states on free atoms' orbitals, made orthogonal by Löwdin's method, and our own script averages over energy, so counts and shares are approximate.", "A shell's centre is the mean energy of the middle 80% of its filled states, over all its element's atoms, and its marks are the means around their 10% and 90% points. Its count includes its share of the bonds, so a formally empty shell has one too.", "Energies are from the Fermi level, and states are counted down to −12 eV. A shell may have gaps between its marks, so its centre is a mean and needn't be a level. Weight in a distant band can pull a mark far out, and the centre too.", "Densities of states are of both spins, and are converged to about 5%, except beside narrow peaks and in dips. Those at the Fermi level are averaged over about 0.1 eV, so beside a steep edge they take in its tail.", "The rest of the states lies in shells that aren't named, such as most elements' outer s, or in no orbital, as between the atoms. Most metals' empty p shells aren't projected on, so their neighbours' counts and shares take in part of that weight.", "The remaining notes are on the crystal's structure and ground state.", "r²SCAN puts the magnetic metals Cr, Fe and Co too low in energy beside many of their compounds, so one that has been made can seem unstable, most of all where that element is among its competing phases.", "r²SCAN can give a metal moments that are too large, or that the real one lacks, and can choose the wrong order."], "caution": "The crystal's structure or ground state is in some doubt; see the notes after the results.", "structure": {"cell": {"a": 3.228, "b": 11.513, "c": 3.736}, "sites": [["Fe", "4c", 0, 0.0829, 0.25], ["Fe", "4c", 0, 0.7511, 0.25], ["Ni", "4c", 0, 0.4214, 0.25]], "relaxed_in": "r²SCAN", "starting_structure": "a calculated one from the Alexandria database"}, "values": {"filled_shells": {"Fe 3d": {"electrons_per_atom": 6.7, "centre_eV": -3.09, "lower_mark_eV": -5.2, "upper_mark_eV": -1.1}, "Ni 3d": {"electrons_per_atom": 8.8, "centre_eV": -2.7, "lower_mark_eV": -4.5, "upper_mark_eV": -1.3}}, "states_at_the_fermi_level_per_eV_per_atom": 0.41, "mean_states_per_eV_per_atom_in_ranges_from_the_fermi_level": {"−1.5 to 0 eV": 0.79, "−0.3 to 0 eV": 0.45, "0 to 0.3 eV": 0.73, "0 to 1.5 eV": 0.89}, "shares_at_the_fermi_level_percent": {"Fe 3d": 57, "Ni 3d": 19, "the rest": 24}, "states_at_the_fermi_level_per_eV_per_atom_of_its_element": {"Fe 3d": 0.35, "Ni 3d": 0.23}}, "ground_state": {"method": "r²SCAN", "program": "our DFT code", "energy_above_hull_meV_per_atom": 37, "magnetic_order": "ferromagnetic"}, "notes_on_the_results": {"notes": ["Within 1.5 eV of the Fermi level the density of states, per eV and atom and averaged over about 0.1 eV, is highest (1.56) at the lower end of that range. Within 1.5 eV of the Fermi level it is lowest (0.40) at −0.05 eV.", "The remaining notes are on the crystal's structure and ground state.", "Learned potentials relaxed some other structures of this formula and put them higher, and DFT didn't calculate them, so one may still be lower."]}, "run_times": {"this_property": ["Our DFT code, r²SCAN single point with density of states (6 atoms, 1,210 k-points, 7,938-point k-mesh for the density of states, spin-polarised): 52 s on 16 vCPUs (AMD EPYC)."]}}